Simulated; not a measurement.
{"step": "SiH4* + Cl* → SiH3* + HCl*", "face": "PtSi(011)", "about": "Part of a network of reactions for the thermal atomic layer deposition of PtSi on itself. The slab was cut from the crystal at rev-vdW-DF2's lattice (a = 5.657, b = 3.626, c = 5.967 Å), and is 8.2 Å thick, with its lowest 50% of atoms held and Si outermost. In rev-vdW-DF2 it had the lowest surface energy of 37 endings of 9 low-index faces that aren't polar, each in its smallest cell, at chemical potentials midway between those of the film's equilibria with its two neighbouring solids. In rev-vdW-DF2's tests of this slab with Cl, CO and an adatom, a finer k-mesh than the energies' moved an energy of adsorption by up to 0.02 eV (1.4%), and more held layers by 0.11 eV (9.7%), where the percentages are of those energies' mean size.", "method": "Plane-wave PAW DFT in our DFT code. rev-vdW-DF2 made the structures and vibrations, from starts that learned potentials proposed, and r²SCAN+rVV10, optB88-vdW and RPBE are single points on those structures. optB88-vdW is close kin to rev-vdW-DF2, so their agreement shows little, and RPBE has no dispersion, so it binds large fragments too weakly. A star marks what is adsorbed. Each fragment is alone in its cell on a clean face, where a film that grows is crowded and rough. Energies are electronic, with no zero-point energy unless they say so. The slab is Pt48Si48, with its lowest 48 atoms held, in a cell of 1.58 nm² by 25 Å, with a dipole correction. Its k-mesh is 2×2 shifted for structures and 2×2 shifted for energies, which are extrapolated from a Gaussian smearing of 0.2 eV. Each energy had a search for lower electronic states. rev-vdW-DF2's also tested for a magnet, and the other methods have spin only where it found one. Wavenumbers are with the slab held still, so by the reduced mass the stretch of a bond to one of its atoms is too low, by up to about half where that atom is much the lighter. Reactants and products are each at their lowest found, and apart, from runs that aren't among those timed here. For a metal complex that any cycle doses, a whole silane, H2, O2, O3 and N2O, that is only among the forms in which it lands from the gas. Atoms count as bonded within 1.22 times the sum of their covalent radii plus 0.1 Å, and hollows of different stacking aren't told apart.", "search": "The learned potential PET-MAD began 18 scans and 40 guesses with the bonds half made, and refined the lowest, which it also tried at 24 other places. Another learned potential climbed from 32 copies of the lowest tops. DFT tried 3 of the lowest paths, and a lower one may exist. Moves between sites and conformers are taken to be faster than the step. One calculator jumped between all these structures, which is the likely cause of any warning on its trajectory's energy.", "known_errors": ["Against 15 barriers of small molecules on Ru, Rh, Ir and NiAl, derived from measurements (three are those of functionals that match molecular beams, one of them RPBE), the mean absolute error was 0.41 eV (46% of the mean size) in rev-vdW-DF2, 0.50 (55%) in r²SCAN+rVV10, 0.35 (39%) in optB88-vdW and 0.16 (18%) in RPBE. On average rev-vdW-DF2 put the 7 from the gas 0.56 eV (77%) too low, the 5 splittings on the surface 0.29 eV (31%) too low and the 3 recombinations 0.28 eV (22%) too high. In rev-vdW-DF2, 29 differences between them of over 0.2 eV (0.87 on average) were 58% off, and 86% had the right sign. So rev-vdW-DF2 missed our pass mark (0.2 eV and 25%, with differences under 50% off and 85% right in sign). RPBE met it. Trends between faces are barely tested. No measured case had a halogen, a precursor or a large ligand, or was on Mo or a silicide.", "A random 162 steps were searched again on PET-MAD alone, about three times as hard and from another seed. In rev-vdW-DF2 its top was over 0.1 eV lower (about 14% of a typical barrier) in 24, and that much higher in 11. Only 10 of the lower ones were converged saddles that lead to the products, and those were at most 0.5 eV lower.", "As a test of the program alone, VASP made r²SCAN+rVV10 single points on the same structures for 1099 steps of smaller fragments without spin. Its barriers differed from our DFT code's by a mean 0.004 eV (0.6% of their mean size), and by at most 0.03."], "outcome": "The top is a saddle that was converged on DFT's forces, with a negative curvature along its mode. DFT relaxations from its two sides gave the structures before and after it. Those could stop at 0.05 eV/Å, so either may be a shelf and no true minimum.", "top_above_the_reactants_eV": {"rev-vdW-DF2": 1.39, "r²SCAN+rVV10": 1.39, "optB88-vdW": 1.54, "RPBE": 1.52, "range": "0.15 eV, 10% of their mean size (0.15 eV without RPBE)"}, "reaction_energy_eV": {"rev-vdW-DF2": 0.62, "r²SCAN+rVV10": 0.66, "optB88-vdW": 0.67, "RPBE": 0.62, "range": "0.05 eV, 8% of their mean size (0.05 eV without RPBE)", "signs": "agree"}, "rates": {"about": "By transition-state theory, at kT/h over the highest in free energy of the top and the two sides, with no tunnelling, diffusion or count of equivalent paths. Where two fragments meet, a constant is per site, and is to be multiplied by both coverages. The adsorbate's atoms vibrate harmonically on a rigid slab, with imaginary modes and those under 50 cm⁻¹ raised to that, which understates the entropy of what is loosely bound.", "°C": [200, 300, 400], "forward": {"rev-vdW-DF2_zero_point_change_to_the_top_eV": -0.11, "rev-vdW-DF2_prefactor_over_the_top_at_300_°C_per_s": "2.9e+11", "log10_rate_constant_per_s": {"rev-vdW-DF2": [-2.2, 0.2, 1.9], "r²SCAN+rVV10": [-2.1, 0.3, 2.0], "optB88-vdW": [-3.8, -1.1, 0.8], "RPBE": [-3.5, -0.9, 1.0], "range": [1.7, 1.4, 1.2], "range_without_RPBE": [1.7, 1.4, 1.2]}}, "backward": {"rev-vdW-DF2_zero_point_change_to_the_top_eV": -0.09, "rev-vdW-DF2_prefactor_over_the_top_at_300_°C_per_s": "3.6e+11", "log10_rate_constant_per_s": {"rev-vdW-DF2": [4.3, 5.6, 6.5], "r²SCAN+rVV10": [4.8, 6.0, 6.8], "optB88-vdW": [3.3, 4.7, 5.8], "RPBE": [2.9, 4.4, 5.5], "range": [1.9, 1.6, 1.3], "range_without_RPBE": [1.5, 1.3, 1.0]}}}, "in_rev-vdW-DF2": {"apart": {"SiH4*": "no bond to the slab", "Cl*": "Cl to 1 Si", "HCl*": "no bond to the slab", "SiH3*": "Si to 1 Si"}, "along_the_path": {"before": {"eV_against_the_top_on_the_structures_mesh": -1.38, "parting_Si1–H2_Å": 1.49, "forming_H2–Cl6_Å": 4.87, "bonded": "Cl to 1 Si"}, "top": {"eV_against_the_top_on_the_structures_mesh": 0.0, "parting_Si1–H2_Å": 1.99, "forming_H2–Cl6_Å": 1.6, "bonded": "Si to 1 Si; Cl to 1 Si"}, "after": {"eV_against_the_top_on_the_structures_mesh": -0.66, "parting_Si1–H2_Å": 3.32, "forming_H2–Cl6_Å": 1.3, "bonded": "Si to 1 Si"}}, "at_the_top": {"bonds_to_the_slab_Å": {"Si1–Si(s)": [2.47], "Cl6–Si(s)": [2.29]}, "own_bonds_Å": {"Si1–H3": 1.49, "Si1–H4": 1.5, "Si1–H5": 1.49, "H2–Cl6": 1.6}, "bader_charge_e": -0.25, "bader_charges_e": {"Si1": 1.96, "H2": 0.15, "H3": -0.62, "H4": -0.61, "H5": -0.63, "Cl6": -0.49}, "work_function_eV": {"clean": 5.07, "with_it": 4.75}, "largest_move_of_a_slab_atom_Å": 0.18, "wavenumbers_cm-1": "958i 58 64 80 128 178 226 256 439 476 638 722 830 909 937 2093 2147 2175", "structure_Å": "Si1 0.00 0.00 2.30; H2 1.70 0.84 1.70; H3 -1.29 0.72 2.14; H4 0.70 0.58 3.49; H5 -0.16 -1.46 2.55; Cl6 2.95 1.79 2.04; Si(s) 0.76 -0.13 -0.05; Si(s) 3.17 2.36 -0.18"}}, "notes": ["SiH4* is taken as it lands from the gas, with no full bond from its Si to the slab. A form with one may be much lower, and may be the one in which it lands on another face."], "run_times": ["a search for a fragment's poses with the learned potential PET-MAD (101 atoms): 230 s on 16 vCPUs (Intel Xeon).", "a search for a step's saddles with the learned potential PET-MAD (102 atoms): 2,026 s on 16 vCPUs (AMD EPYC).", "rev-vdW-DF2 search for a saddle and its ends in our DFT code, with the learned potential PET-MAD choosing the steps, 2 runs (102 atoms): 935 to 2,257 s each on 16 vCPUs (Intel Xeon).", "rev-vdW-DF2 relaxation of a slab in our DFT code (96 atoms): 43 s on 16 vCPUs (AMD EPYC).", "rev-vdW-DF2 single point on a slab in our DFT code, with a search for lower electronic states, 3 runs (96 to 102 atoms): 25 to 400 s each on 16 vCPUs (AMD EPYC).", "r²SCAN+rVV10 single point on a slab in our DFT code, with a search for lower electronic states, 2 runs (96 to 102 atoms): 137 to 336 s each on 16 vCPUs (AMD EPYC, Intel Xeon).", "optB88-vdW single point on a slab in our DFT code, with a search for lower electronic states, 2 runs (96 to 102 atoms): 37 to 42 s each on 16 vCPUs (AMD EPYC).", "RPBE single point on a slab in our DFT code, with a search for lower electronic states, 2 runs (96 to 102 atoms): 25 to 26 s each on 16 vCPUs (AMD EPYC).", "searches for saddles and their ends with a learned potential, and not DFT (102 atoms): 23 s on one shared H100.", "rev-vdW-DF2 force constants of an adsorbate by finite differences in our DFT code (102 atoms): 900 s on 16 vCPUs (Intel Xeon)."]}